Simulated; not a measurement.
{"formula": "Sr2Au2Al3", "space_group": "C2/m", "property": "orbital make-up of the electronic states", "method": {"name": "r²SCAN, with Löwdin's projections of the states", "program": "our DFT code", "known_error": "In our tests on 61 crystals, our DFT code and VASP agreed within 0.05 eV on a centre and 1 point on a share nine times in ten, but another choice of orbitals often changes a share by 10 to 60% of itself, and typically moves a centre by 0.1 eV, or by 0.3 for an early metal's d and 0.7 for a metal's p."}, "notes": ["Our DFT code projects the states on free atoms' orbitals, made orthogonal by Löwdin's method, and our own script averages over energy, so counts and shares are approximate.", "A shell's centre is the mean energy of the middle 80% of its filled states, over all its element's atoms, and its marks are the means around their 10% and 90% points. Its count includes its share of the bonds, so a formally empty shell has one too.", "Energies are from the Fermi level, and states are counted down to −12 eV, or −17 for Al 3p. A shell may have gaps between its marks, so its centre is a mean and needn't be a level. Weight in a distant band can pull a mark far out, and the centre too.", "Densities of states are of both spins, and are converged to about 5%, except beside narrow peaks and in dips. Those at the Fermi level are averaged over about 0.1 eV, so beside a steep edge they take in its tail.", "The rest of the states lies in shells that aren't named, such as most elements' outer s, or in no orbital, as between the atoms. Most metals' empty p shells aren't projected on, so their neighbours' counts and shares take in part of that weight.", "The empty d shell of Sr is projected on for the shares, and not for the counts.", "The d shell of Sr is wide enough to take in part of the neighbours' states, so its weight at the Fermi level can be too high.", "These states are calculated without spin–orbit coupling, which would split Au 5d."], "values": {"filled_shells": {"Au 5d": {"electrons_per_atom": 9.6, "centre_eV": -5.61, "lower_mark_eV": -6.7, "upper_mark_eV": -4.6}, "Al 3p": {"electrons_per_atom": 2.7, "centre_eV": -2.98, "lower_mark_eV": -7.1, "upper_mark_eV": -0.5}}, "states_at_the_fermi_level_per_eV_per_atom": 0.48, "mean_states_per_eV_per_atom_in_ranges_from_the_fermi_level": {"−1.5 to 0 eV": 0.41, "−0.3 to 0 eV": 0.41, "0 to 0.3 eV": 0.46, "0 to 1.5 eV": 0.47}, "shares_at_the_fermi_level_percent": {"Al 3p": 42, "Sr 4d": 36, "Au 5d": 6, "the rest": 16}, "states_at_the_fermi_level_per_eV_per_atom_of_its_element": {"Sr 4d": 0.6, "Au 5d": 0.1, "Al 3p": 0.47}}, "structure": {"cell": {"a": 11.692, "b": 4.303, "c": 7.638, "beta": 121.58}, "sites": [["Sr", "4i", 0.3656, 0, 0.2335], ["Au", "4i", 0.3622, 0, 0.787], ["Al", "2a", 0, 0, 0], ["Al", "4i", 0.1486, 0, 0.4281]], "relaxed_in": "r²SCAN", "starting_structure": "a calculated one from the Alexandria database"}, "ground_state": {"method": "r²SCAN", "program": "our DFT code", "energy_above_hull_meV_per_atom": 66, "magnetic_order": "none"}, "notes_on_the_results": {"notes": ["Within 1.5 eV of the Fermi level the density of states, per eV and atom and averaged over about 0.1 eV, is highest (0.62) at +1.05 eV. Within 1.5 eV of the Fermi level it is lowest (0.31) at +0.70 eV."]}, "run_times": {"this_property": ["Our DFT code, r²SCAN single point with density of states, 2 runs (7 atoms, 10×10×10 k-mesh, 18×18×18 k-mesh for the density of states): 48 to 56 s each on 16 vCPUs (AMD EPYC).", "Of these, the runs added for the analysis of the shells (methods run: r²SCAN) used 13 vCPU-minutes.", "Of these, the runs added for the analysis of the Fermi level (methods run: r²SCAN) used 15 vCPU-minutes.", "A calculation may also rest on runs that weren't added for it."]}}